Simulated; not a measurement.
{"formula": "C10H8N4O3S", "space_group": "P2_1", "property": "band gap", "method": {"name": "HSE06, without phonons or spin–orbit coupling, but for the values that name the coupling", "program": "dft", "known_error": "In our tests on crystals of molecules or rare-gas atoms, HSE06's gap was 2 to 4.6 eV narrower than our G₀W₀'s and 3.8 narrower than one measured band gap, though 0.3 above one edge of absorption."}, "notes": ["Coordinates of k are in the reciprocal axes of the conventional cell."], "structure": {"cell": {"a": 9.493, "b": 4.816, "c": 11.905, "beta": 105.6}, "sites": [["C", "2a", 0.0785, 0, 0.1655], ["C", "2a", 0.1024, 0.3168, 0.7998], ["C", "2a", 0.1376, 0.3829, 0.443], ["C", "2a", 0.1549, 0.2932, 0.3366], ["C", "2a", 0.2311, 0.586, 0.5032], ["C", "2a", 0.2659, 0.3981, 0.2907], ["C", "2a", 0.2855, 0.2969, 0.1793], ["C", "2a", 0.3403, 0.6982, 0.4581], ["C", "2a", 0.3586, 0.6037, 0.3531], ["C", "2a", 0.404, 0.3718, 0.8686], ["H", "2a", 0.0528, 0.2955, 0.4775], ["H", "2a", 0.1977, 0.0254, 0.0447], ["H", "2a", 0.2182, 0.6595, 0.5857], ["H", "2a", 0.3949, 0.4562, 0.9511], ["H", "2a", 0.3899, 0.5328, 0.8023], ["H", "2a", 0.4113, 0.8585, 0.5064], ["H", "2a", 0.445, 0.6821, 0.318], ["H", "2a", 0.5065, 0.2593, 0.8792], ["O", "2a", 0.2649, 0.9287, 0.9129], ["O", "2a", 0.2727, 0.0188, 0.7083], ["O", "2a", 0.3791, 0.3839, 0.135], ["N", "2a", 0.0259, 0.3199, 0.881], ["N", "2a", 0.0548, 0.4763, 0.7074], ["N", "2a", 0.0634, 0.0963, 0.2691], ["N", "2a", 0.1908, 0.0892, 0.1251], ["S", "2a", 0.2661, 0.1235, 0.8202]], "relaxed_in": "r²SCAN+rVV10", "starting_structure": "a measured one from the Crystallography Open Database"}, "values": {"band_gap_eV": 4.25, "gap_type": "indirect", "valence_top_at": "zone-boundary point k = (0.5, 0.5, −0.5)", "conduction_bottom_at": "zone-boundary point k = (0.5, 0, 0)", "least_direct_gap_eV": 4.39, "least_direct_gap_at": "Γ", "band_gap_with_spin_orbit_eV": 4.25}, "ground_state": {"method": "r²SCAN+rVV10", "program": "dft", "energy_above_hull_meV_per_atom": 245, "band_gap_eV": 3.47, "magnetic_order": "none"}, "notes_on_the_results": {"notes": ["Spin–orbit coupling doesn't change the gap in r²SCAN on this structure, and so is taken not to change HSE06's."]}, "run_times": {"this_property": ["HSE06 single point with band energies (52 atoms, 12 k-points, bands at 8 k-points): 45 s on 16 vCPUs (AMD EPYC).", "r²SCAN single point, 2 runs (52 atoms): 10 s (18 k-points) and 20 s (80 k-points) on 16 vCPUs (AMD EPYC).", "r²SCAN single point with band energies, 2 runs (52 atoms, 18 k-points): 25 s (bands at 38 k-points) and 34 s (bands at 74 k-points) on 16 vCPUs (AMD EPYC).", "r²SCAN+SOC single point with band energies (52 atoms, 18 k-points, with a search for the band edges over many further k-points): 2.1 min on 16 vCPUs (AMD EPYC).", "Together these used 69 vCPU-minutes.", "Of these, the runs added for a study of the band edges with spin–orbit coupling (methods run: r²SCAN, r²SCAN+SOC) used 57 vCPU-minutes.", "A calculation may also rest on runs that weren't added for it."]}}